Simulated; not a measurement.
{"formula": "Y4PTeS2", "space_group": "P2/m", "property": "electric field gradients and quadrupole couplings", "method": {"name": "r²SCAN", "program": "dft", "known_error": "In our tests on 74 crystals, 83 quadrupole couplings of various elements lay typically 10% from the measured ones, and within 25% four times in five, though small ones can be far off."}, "notes": ["The gradients are for atoms at rest. Vzz is the tensor's principal value of largest size. A coupling is the size of eQVzz/h, for the isotope's tabulated quadrupole moment Q (Stone, IAEA, INDC(NDS)-0833, 2021). A site's number counts its element's sites in the structure's order.", "Spin–orbit coupling is left out, which can move the gradients at and beside Te. In our tests it moved some heavy elements' by next to nothing, and Bi's in Bi₂Se₃ by over half."], "caution": "Some of these results are doubtful; see the notes after them.", "structure": {"cell": {"a": 6.961, "b": 4.027, "c": 7.135, "beta": 109.1}, "sites": [["Y", "2m", 0.2724, 0, 0.7845], ["Y", "2n", 0.253, 0.5, 0.2274], ["P", "1a", 0, 0, 0], ["Te", "1f", 0, 0.5, 0.5], ["S", "1e", 0.5, 0.5, 0], ["S", "1g", 0.5, 0, 0.5]], "relaxed_in": "r²SCAN", "starting_structure": "a calculated one from the Alexandria database"}, "values": {"sites": {"Y1": {"Vzz_1e21_V_per_m2": 0.55, "asymmetry": 0.77}, "Y2": {"Vzz_1e21_V_per_m2": -0.97, "asymmetry": 0.43}, "P": {"Vzz_1e21_V_per_m2": -0.3, "asymmetry": 0.94}, "Te": {"Vzz_1e21_V_per_m2": 3.89, "asymmetry": 0.17}, "S1": {"Vzz_1e21_V_per_m2": -0.72, "asymmetry": 0.4, "Vzz_axis": "at 59° to its shortest bond (to Y)", "isotope": "33S", "quadrupole_coupling_size_MHz": 1.2, "highest_NQR_line_MHz": 0.618}, "S2": {"Vzz_1e21_V_per_m2": 1.42, "asymmetry": 0.98, "isotope": "33S", "quadrupole_coupling_size_MHz": 2.39, "highest_NQR_line_MHz": 1.37}}}, "ground_state": {"method": "r²SCAN", "program": "dft", "energy_above_hull_meV_per_atom": 60, "magnetic_order": "none"}, "notes_on_the_results": {"notes": ["By Löwdin's projections, S1's p orbital along the axis of Vzz holds 1.56 electrons, and the two across it 1.55 each on average; S2's p orbital along the axis of Vzz holds 1.59 electrons, and the two across it 1.62 each on average. These counts move charge from anions to cations, so they compare only between sites with like neighbours, and to about 0.03 electron. In our tests an imbalance of under 0.2 electron followed the gradient poorly.", "At Y1, Y2, P and Te, a coarser mesh of k-points may change the gradient by up to a quarter, or by 0.04 × 10²¹ V/m² where it is small.", "Where the asymmetry is near 1, Vzz's sign and axis say little."]}, "run_times": {"this_property": ["r²SCAN single point with electric field gradients, 2 runs (8 atoms): 14 s (1,008 k-points) and 20 s (2,000 k-points) on 16 vCPUs (AMD EPYC).", "r²SCAN single point (8 atoms, 432 k-points): 9 s on 16 vCPUs (AMD EPYC).", "Together these used 11 vCPU-minutes."]}}